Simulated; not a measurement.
{"title": "Infrared bands of the groups that end fluorinated monoclinic HfO₂(001), with 7.6 bridging F per nm²", "sort": "a face's ending", "surface": "fluorinated monoclinic HfO₂(001), with 7.6 bridging F per nm²", "series": [{"series": "faces that are ended with F", "what_changes": "the surface", "here": "fluorinated monoclinic HfO₂(001), with 7.6 bridging F per nm²"}], "method": {"structures": "The slab was cut from the bulk crystal, with 4 trilayers, of which the lowest is held. Water was split on it, at places that were sought with the learned potential PET-MAD and ranked in r²SCAN+rVV10, and each OH was then replaced by F. Its back has the same ending, which is held too. A form in which half of the F have changed places with O is lower by about 0.01 eV for each F. r²SCAN+rVV10 in our DFT code relaxed the slab. The periodic cell is 10.18 by 10.37 Å at 90°, with about 10 Å of vacuum along z. For this record each method relaxed all but the 28 held atoms again, in that same cell, by our quasi-Newton optimiser on VASP's forces, to 0.015 eV/Å unless a doubt says otherwise.", "dft": "Plane-wave PAW DFT in VASP 6.6.1, with a cutoff of 520 eV, the Γ point alone, Gaussian smearing of 0.01 eV, a dipole correction, and no spin unless a note says so. A value is r²SCAN+rVV10's unless it names another method.", "vibrations": "Each method's force constants are from central differences of its forces, at ±0.03 Å, or ±0.015 Å for an H on C, N, O, F or another H. Only the atoms whose positions are listed move: the top's ending groups, and usually the atoms that hold them. The others are held in place, and atoms that a translation of the slab relates share their constants.", "bands": "A band gathers nearby modes with one assignment, and gives their summed intensity and their mean wavenumber, weighted by the intensities of r²SCAN+rVV10's modes. Another method's modes, and those with every moving H replaced by D, are matched by overlap, and left out where that is poor. Modes under 300 cm⁻¹ aren't given, nor the slab's own, nor most that are dark because like groups move out of phase. A band's coupling is the kinetic energy that the held neighbours would have as free masses, as a share of its own. It's stated from 4%, where the band is less sure, and the band is left out from 8%, or from 30% for a ligand's own motion. Some that are given still lie among the slab's own phonons, and would mix with them.", "assignments": "Symmetric and antisymmetric compare a bridge's bonds to like atoms, and otherwise the like bonds of the atom that is named first.", "intensities": "An intensity is the usual double-harmonic one, per mole of cells, for only the named directions of the field. The normal one is from the slope of the whole cell's dipole, so it includes the slab's screening, and is that for a field in the vacuum. No in-plane one is given for a structure with spin, a gap under 0.5 eV or Born charges that failed our checks, where a band that looks weak may be strong for a field along the surface."}, "known_errors": ["Against 27 measured bands of groups on oxides and nitrides, mostly as powders or films, r²SCAN+rVV10's wavenumbers (with anharmonicity for stretches of H, and otherwise harmonic) are a median 1.5% off, or 27 cm⁻¹, with 11 too high. 25 are within 6%, and the worst is 9% off. Of 24 differences of 20 cm⁻¹ or more between like bands, 19 have the right sign, and their median error is 60%. 2 more measured bands couldn't be matched with a calculated one. 1 hadn't finished, and couldn't turn the verdict. That missed our marks, which were a median of 2.5%, nine in ten within 6%, four signs in five, and differences to 50%.", "Intensities weren't checked on surfaces. In 21 measured bands of 8 small gases, r²SCAN+rVV10's are a median 18% off, and lie between 0.7 and 1.6 times the measured ones, which are themselves unsure by 10 to 20%.", "On 10 structures, letting one more shell of atoms move moved the bands above 1200 cm⁻¹ by a median of under 0.1% (at most 0.9%), and moved or split the lower ones by a median 0.7% (at most 7.4%). The former's intensities of over 10 km/mol changed by a median of under 1% (at most 87%).", "On 10 structures, a cutoff of 800 eV with finer grids (or on a metal a finer k-mesh and semicore shells) moved the bands above 1200 cm⁻¹ by a median 0.4% (at most 0.9%), and moved or split the lower ones by a median 0.2% (at most 2.1%). The former's intensities of over 10 km/mol changed by a median 3% (at most 25%).", "Wavenumbers are unscaled, and are for this one structure at rest, with its periodic images moving in phase. Overtones, Fermi resonances, line widths, temperature, other conformers and sites, and coupling to groups that are held are all left out."], "on_this_surface": {"moving_atoms": "Hf₈F₈", "modes_given": "0 of 48", "strongest_left_out_for_their_coupling": ["Hf–F stretch of F on two Hf", "antisymmetric Hf–F stretch of F on two Hf", "symmetric Hf–F stretch of F on two Hf"], "positions_Å": "Hf85 6.75 7.97 13.76; Hf86 6.75 2.78 13.76; Hf87 1.66 7.97 13.76; Hf88 1.66 2.78 13.76; Hf89 3.71 10.64 14.00; Hf90 3.71 5.45 14.00; Hf91 8.80 10.64 14.00; Hf92 8.80 5.46 14.00; F93 10.45 4.23 14.50; F94 5.36 9.41 14.50; F95 10.45 9.41 14.50; F96 5.36 4.23 14.50; F101 7.81 9.19 15.13; F102 7.81 4.00 15.13; F103 2.72 9.19 15.13; F104 2.72 4.00 15.13"}, "notes": ["No band is left to give on this surface, since every mode is too low, dark, the slab's own, or too strongly coupled to the held atoms."], "run_times": ["r²SCAN+rVV10 relaxation in VASP, after a rough warm-up in PBEsol, 2 runs (104 atoms): 900 to 11,873 s each on 32 vCPUs (AMD EPYC).", "r²SCAN+rVV10 force constants and dipole derivatives by finite differences in VASP, after a rough warm-up in PBEsol, 2 runs (104 atoms): 3,526 to 4,947 s each on 32 vCPUs (AMD EPYC).", "rev-vdW-DF2 relaxation in VASP, after a rough warm-up in PBEsol (104 atoms): 4,351 s on 16 vCPUs (AMD EPYC).", "rev-vdW-DF2 force constants and dipole derivatives by finite differences in VASP, after a rough warm-up in PBEsol, 2 runs (104 atoms): 2,608 to 2,874 s each on 16 vCPUs (AMD EPYC).", "PBEsol relaxation in VASP, after a rough warm-up in PBEsol, 2 runs (104 atoms): 391 to 3,508 s each on 16 vCPUs (AMD EPYC).", "PBEsol force constants and dipole derivatives by finite differences in VASP, after a rough warm-up in PBEsol, 2 runs (104 atoms): 1,602 to 3,100 s each on 16 vCPUs (AMD EPYC).", "PBEsol Born charges by perturbation theory in VASP, after a rough warm-up in PBEsol (104 atoms): 4,667 s on 16 vCPUs (Intel Xeon)."]}